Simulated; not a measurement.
{"formula": "Sr4InN", "space_group": "Cmcm", "property": "one free layer's structure and bands, and the energy to peel it off the crystal", "method": {"name": "r²SCAN+rVV10", "program": "dft", "known_error": "In our tests its exfoliation energies lay within the wide scatter of measurements for three crystals and 35% under the one measurement for a fourth, and of gapless layers only graphene has been compared, whose work function it put 0.3 eV too low."}, "notes": ["Energies are for each Å² that the layer has in the crystal.", "The layer's values leave out spin–orbit coupling.", "The layer was relaxed with about 14 Å of vacuum between its images, keeping its symmetry, and wasn't tested for distortions or unstable vibrations. Its cell is converged to about 0.3% by its stress, with any steps made between relaxations in fixed cells.", "The space group and the ground state are the bulk crystal's, as are the sizes of the errors in the later notes, though their warnings about the method hold for the layer too.", "The remaining notes are on the crystal's structure and ground state.", "r²SCAN+rVV10 can give a metal moments that are too large, or that the real one lacks, and can choose the wrong order."], "caution": "Some of these results are doubtful; see the notes after them.", "values": {"exfoliation_energy_meV_per_Å2": 45.4, "exfoliation_energy_meV_per_atom": 151, "exfoliation_energy_from_a_better_stacking_meV_per_Å2": 48.7, "layer_band_gap_eV": 0.0, "layer_states_at_fermi_level_per_eV_per_atom": 0.59, "layer_work_function_eV": 2.58, "layer_magnetic_order": null, "layer_thickness_between_outermost_nuclei_Å": 7.14, "layer_strain_when_freed_percent": {"least": -4.7, "greatest": 1.3}, "layer_spacing_in_the_crystal_Å": 9.81, "shortest_contact_between_layers_Å": 3.86}, "structure": {"free_layer": {"layer_group_in_its_standard_setting": "pmma", "cell": {"a": 5.082, "b": 7.594, "gamma": 90.0}, "columns": ["element", "x", "y", "height_Å"], "atoms": [["Sr", 0.0, 0.5012, -3.57], ["Sr", 0.0, 0.9988, -3.57], ["Sr", 0.5, 0.75, -1.63], ["Sr", 0.0, 0.0, 0.0], ["Sr", 0.0, 0.5, 0.0], ["Sr", 0.5, 0.25, 1.63], ["Sr", 0.0, 0.0012, 3.57], ["Sr", 0.0, 0.4988, 3.57], ["In", 0.5, 0.25, -1.988], ["In", 0.5, 0.75, 1.988], ["N", 0.0, 0.75, -2.033], ["N", 0.0, 0.25, 2.033]], "relaxed_in": "r²SCAN+rVV10"}, "bulk_crystal": {"cell": {"a": 5.331, "b": 19.618, "c": 7.498}, "sites": [["Sr", "4a", 0, 0, 0], ["Sr", "4c", 0, 0.416, 0.25], ["Sr", "8f", 0, 0.1789, 0.5069], ["In", "4c", 0, 0.6086, 0.25], ["N", "4c", 0, 0.9054, 0.25]], "relaxed_in": "r²SCAN+rVV10", "starting_structure": "a calculated one from the Alexandria database"}}, "ground_state": {"method": "r²SCAN+rVV10", "program": "dft", "energy_above_hull_meV_per_atom": 24, "magnetic_order": "ferromagnetic", "kind_of_order_is_decided_in_this_method": false}, "notes_on_the_results": {"notes": ["Those differ slightly, which adds to the error of any difference between the runs, and can by itself fail a check.", "By an estimate from runs of rigid layers, the crystal would gain 3.2 meV/Å² by sliding its layers to another stacking.", "The crystal's moments died in the free layer, and its values are without them. But its runs passed through a lower state on the way, so it may well be magnetic, and no order is given.", "The shortest contact between the crystal's layers is Sr–Sr, which may be partly a chemical bond, unlike those in the van der Waals crystals of our tests."]}, "run_times": {"this_property": ["r²SCAN+rVV10 single point, 46 runs (12 atoms, 616 k-points, spin-polarised): 80 s to 4.8 min each on 16 vCPUs (AMD EPYC), summing to 2.1 h.", "r²SCAN+rVV10 single point, 3 runs (12 atoms, 88 k-points, cell with vacuum): from 30 s to 2.5 min (spin-polarised) on 16 vCPUs (AMD EPYC), summing to 5.2 min.", "r²SCAN+rVV10 relaxation in a fixed cell, 6 runs (12 atoms, 88 k-points, cell with vacuum): from 59 s (3 steps) to 2.5 min (6 steps) on 16 vCPUs (AMD EPYC), summing to 10 min.", "r²SCAN+rVV10 single point with band energies (12 atoms, 88 k-points, bands at 82 k-points, cell with vacuum): 39 s on 16 vCPUs (AMD EPYC).", "Together these used 37 vCPU-hours."]}}